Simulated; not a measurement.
{"formula": "ZrPd7Sb2", "space_group": "I4/mmm", "property": "Mössbauer parameters", "of": {"nucleus": "121Sb"}, "method": {"name": "r²SCAN", "program": "dft", "known_error": "In our tests its isomer shifts missed 16 measured ones by 0.5 mm/s on average, and its quadrupole couplings missed 83 measured ones of various elements, three of them Sb's, by 10% in the median."}, "notes": ["The parameters are for atoms at rest. Velocities are for the γ ray of 37.13 keV. The coupling is eQVzz, for the ground level's tabulated quadrupole moment Q of −543 mb (Stone, IAEA, INDC(NDS)-0833, 2021).", "The isomer shift is against InSb, from the density at the nucleus by a straight line that is fitted to the measured shifts of 16 sites. In our tests that line put InSb itself at +0.47 mm/s, and not at zero. How well it ranks similar crystals hasn't been tested.", "Spin–orbit coupling is left out, which can move the gradients at and beside Sb. In our tests it moved some heavy elements' by next to nothing, and Bi's in Bi₂Se₃ by over half."], "structure": {"cell": {"a": 4.02, "c": 22.257}, "sites": [["Zr", "2a", 0, 0, 0], ["Pd", "2b", 0, 0, 0.5], ["Pd", "4d", 0, 0.5, 0.25], ["Pd", "8g", 0, 0.5, 0.0888], ["Sb", "4e", 0, 0, 0.3309]], "relaxed_in": "r²SCAN", "starting_structure": "a calculated one from the Alexandria database"}, "values": {"sites": {"Sb": {"isomer_shift_mm_per_s": 1.28, "quadrupole_coupling_mm_per_s": 2.33, "Vzz_1e21_V_per_m2": -5.31, "asymmetry": 0, "Vzz_axis": "along c"}}}, "ground_state": {"method": "r²SCAN", "program": "dft", "energy_above_hull_meV_per_atom": 32, "magnetic_order": "none"}, "notes_on_the_results": {"notes": ["By Löwdin's projections, Sb's valence shell holds 1.59 s and 3.40 p electrons, of which the p orbital along the axis of Vzz holds 1.16 electrons, and the two across it 1.12 each on average. These counts move charge from anions to cations, so they compare only between sites with like neighbours, and to about 0.03 electron. In our tests an imbalance of under 0.2 electron followed the gradient poorly. In a few test crystals an s electron was worth about −19 mm/s of shift, and a p electron +1."]}, "run_times": {"this_property": ["r²SCAN single point with electric field gradients (10 atoms, 2,304 k-points): 18 s on 16 vCPUs (AMD EPYC).", "r²SCAN single point with electric field gradients (10 atoms, 1,024 k-points): 31 s on 4 vCPUs (AMD EPYC).", "r²SCAN single point (10 atoms, 576 k-points): 30 s on 4 vCPUs (AMD EPYC).", "Together these used 8.9 vCPU-minutes."]}}